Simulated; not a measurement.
{"formula": "C14H16B2F4N4", "space_group": "P2_1/c", "property": "band gap", "method": {"name": "HSE06, without phonons or spin–orbit coupling, but for the values that name the coupling", "program": "dft", "known_error": ""}, "notes": ["HSE06's band edges were sought on its k-mesh, at points where the ground state's bands lie at or near their edges, and where its own levels pointed to a narrower gap. So a place that symmetry doesn't fix is usually taken from those bands, and is only rough.", "Coordinates of k are in the reciprocal axes of the conventional cell."], "structure": {"cell": {"a": 9.134, "b": 11.211, "c": 7.308, "beta": 107.91}, "sites": [["C", "4e", 0.0098, 0.0788, 0.2947], ["C", "4e", 0.1417, 0.0376, 0.2614], ["C", "4e", 0.1525, 0.1596, 0.9638], ["C", "4e", 0.2073, 0.067, 0.1149], ["C", "4e", 0.3361, 0.5052, 0.6469], ["C", "4e", 0.3494, 0.576, 0.8096], ["C", "4e", 0.4681, 0.6662, 0.8992], ["H", "4e", 0.0273, 0.1645, 0.91], ["H", "4e", 0.0617, 0.6449, 0.2999], ["H", "4e", 0.1937, 0.248, 0.0204], ["H", "4e", 0.1969, 0.1421, 0.8437], ["H", "4e", 0.4135, 0.5081, 0.5619], ["H", "4e", 0.4184, 0.7558, 0.8812], ["H", "4e", 0.4411, 0.163, 0.6687], ["H", "4e", 0.4814, 0.1497, 0.4466], ["B", "4e", 0.1994, 0.5991, 0.0545], ["N", "4e", 0.0415, 0.5428, 0.0629], ["N", "4e", 0.2317, 0.5499, 0.8778], ["F", "4e", 0.1832, 0.7226, 0.047], ["F", "4e", 0.3131, 0.5667, 0.2226]], "relaxed_in": "r²SCAN+rVV10", "starting_structure": "a measured one from the Crystallography Open Database"}, "values": {"band_gap_eV": 2.46, "gap_type": "indirect", "valence_top_at": "near k = (0, 0, 0.2)", "conduction_bottom_at": "zone-boundary point k = (0.5, 0, 0)", "least_direct_gap_eV": 2.52, "least_direct_gap_at": "Γ", "band_gap_with_spin_orbit_eV": 2.45}, "ground_state": {"method": "r²SCAN+rVV10", "program": "dft", "energy_above_hull_meV_per_atom": 170, "band_gap_eV": 1.88, "magnetic_order": "none"}, "notes_on_the_results": {"notes": ["The gap with spin–orbit coupling is HSE06's, less the 0.01 eV that the coupling takes from the gap in r²SCAN on this structure."]}, "run_times": {"this_property": ["HSE06 single point with band energies (80 atoms, 12 k-points, bands at 7 k-points): 71 s on 32 vCPUs (Intel Xeon).", "r²SCAN single point, 2 runs (80 atoms): 11 s (12 k-points) and 17 s (60 k-points) on 16 vCPUs (Intel Xeon).", "r²SCAN single point with band energies, 2 runs (80 atoms, 12 k-points): 27 s (bands at 69 k-points) and 33 s (bands at 31 k-points) on 16 vCPUs (Intel Xeon).", "r²SCAN+SOC single point with band energies (80 atoms, 12 k-points, with a search for the band edges over many further k-points): 52 s on 16 vCPUs (Intel Xeon).", "Together these used 75 vCPU-minutes.", "Of these, the runs added for a study of the band edges with spin–orbit coupling (methods run: r²SCAN, r²SCAN+SOC) used 37 vCPU-minutes.", "A calculation may also rest on runs that weren't added for it."]}}